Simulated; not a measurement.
{"formula": "Rb4Ge(P2S6)2", "space_group": "C2/c", "property": "relaxed structure and ground state", "method": {"name": "B3LYP", "program": "dft", "in_general": "The crystal is relaxed with density functional theory in a plane-wave PAW code, using B3LYP, a hybrid functional that was fitted to molecules, with a fifth of exact exchange, with spin. DFT starts from a learned potential's guess (PET-MAD or PET-OMat) where that lies near the starting structure, and from the starting structure too where the guess goes far. A few collinear magnetic orders are tried wherever a moment survives, and the relaxation keeps the starting symmetry unless such an order lowers it. All this is at 0 K, for perfectly ordered crystals, without zero-point energy, spin–orbit coupling, a Hubbard U or long-range dispersion forces. Here r²SCAN relaxes each crystal first and searches its magnetic orders. B3LYP then relaxes it again on a coarser k-mesh, and its energy is corrected to the usual mesh by the change that r²SCAN shows between the two. In HSE06, where we tested it, that leaves an error of about 2 meV per atom in an insulator, and up to 20 in a metal. Where both functionals give a crystal no moments and a gap of over 0.15 eV, and r²SCAN shows that the coarser mesh displaces its structure, that is corrected in the same way."}, "structure": {"cell": {"a": 13.341, "b": 8.587, "c": 24.607, "beta": 102.45}, "sites": [["Rb", "8f", 0.1041, 0.0671, 0.1775], ["Rb", "8f", 0.1887, 0.4848, 0.5451], ["Ge", "4e", 0, 0.5297, 0.25], ["P", "8f", 0.0969, 0.3066, 0.8719], ["P", "8f", 0.1395, 0.4347, 0.3814], ["S", "8f", 0.0375, 0.3188, 0.4134], ["S", "8f", 0.0526, 0.3347, 0.6835], ["S", "8f", 0.0727, 0.2248, 0.9429], ["S", "8f", 0.1314, 0.3779, 0.2934], ["S", "8f", 0.1911, 0.1909, 0.8334], ["S", "8f", 0.2141, 0.0864, 0.5801]], "relaxed_in": "B3LYP", "starting_structure": "a measured one from the Crystallography Open Database", "before_relaxation": {"space_group": "C2/c", "cell": {"a": 12.322, "b": 8.046, "c": 23.574, "beta": 100.62}, "sites": [["Rb", "8f", 0.0935, 0.0725, 0.1861], ["Rb", "8f", 0.1882, 0.4802, 0.5482], ["Ge", "4e", 0, 0.5259, 0.25], ["P", "8f", 0.0905, 0.2996, 0.8719], ["P", "8f", 0.146, 0.4361, 0.3837], ["S", "8f", 0.0431, 0.303, 0.4194], ["S", "8f", 0.0674, 0.343, 0.6817], ["S", "8f", 0.0683, 0.2154, 0.9465], ["S", "8f", 0.1393, 0.3682, 0.2941], ["S", "8f", 0.1826, 0.1726, 0.8266], ["S", "8f", 0.1983, 0.0642, 0.5784]]}}, "values": {"volume_Å3_per_atom": 32.77, "density_g_per_cm3": 2.23, "formation_energy_eV_per_atom": -0.765, "band_gap_eV": 3.6, "least_direct_gap_eV": 3.63, "magnetic_order": "none"}, "measured": ["Measured at an unlisted temperature: a = 12.322 Å, b = 8.046 Å, c = 23.574 Å and β = 100.62° (Morris et al., Journal of the American Chemical Society, 2012; COD 4119039). The relaxed volume is 19.8% larger. In the measured cell, the relaxed fractional coordinates put every atom within 0.27 Å of its measured place. One P atom's nearest P in the measured crystal lies at 2.24 Å, and in the relaxed one those two lie 2.29 Å apart. Either the calculation or the measurement may be at fault, since published coordinates are often much less sure than the cell."], "notes_on_the_results": {"notes": ["Relaxed Rb₄Ge(P₂S₆)₂: space group C2/c, 42 atoms in the primitive cell, 32.77 Å³ per atom, 2.23 g/cm³", "Neighbours: Rb1 has 6 S at 3.34 to 3.86 Å [2 more S at 4.20 to 4.30 Å]. Rb2 has 8 S at 3.53 to 4.20 Å [2 more S at 4.38 to 4.42 Å]. Ge has 4 S (2 at 2.24 and 2 at 2.26 Å) [GeS₄ tetrahedron, angles 107 to 117°]. P1 and P2 have 3 S at 1.97 to 2.20 Å and 1 P at 2.29 Å. S1 and S6 have 1 P at 1.98 to 1.99 Å and 3 Rb at 3.34 to 3.78 Å. S2 has 1 P at 2.17 Å, 1 Ge at 2.24 Å (P–S–Ge 97°) and 1 Rb at 3.53 Å. S3 has 1 P at 1.97 Å and 4 Rb (1 at 3.64, 1 at 3.75 and 2 at 4.20 Å). S4 has 1 P at 2.20 Å, 1 Ge at 2.26 Å (P–S–Ge 102°) and 2 Rb at 3.81 and 3.86 Å. S5 has 1 P at 1.99 Å and 2 Rb at 3.49 and 3.55 Å. The shortest Rb–P distance is 3.96 Å.", "Formation energy: −0.765 eV per atom, from bcc Rb (space group Im-3m), Ge (space group Fd-3m), black P (space group Cmce; measured enthalpies usually start from red P or else from white P, which lies higher) and orthorhombic S₈ (space group Fddd).", "Magnetism: no moments.", "r²SCAN had relaxed the crystal to 28.48 Å³ per atom.", "Band gap (B3LYP): 3.60 eV, indirect, from a point near k = (0.49, 0, −0.51) to Γ. At their nearest, the two edges' k-points lie 0.25 Å⁻¹ apart. The least direct gap is 3.63 eV, at Γ. On this structure r²SCAN's gap is 2.60 eV, and its least direct gap is 2.64 eV. Here k is in the reciprocal axes of the conventional cell."]}, "run_times": {"this_calculation": ["The learned potential PET-MAD, first guess at the structure, which DFT may not use (42 atoms): 11 s on 4 vCPUs (Intel Xeon).", "r²SCAN single point, 4 runs (42 atoms): from 6 s (9 k-points) to 73 s (36 k-points) on 16 vCPUs, summing to 1.8 min.", "r²SCAN relaxation (42 atoms, 9 k-points, 7 steps): 23 s on 16 vCPUs (AMD EPYC).", "B3LYP relaxation, 2 runs (42 atoms, 9 k-points): 62 s (2 steps) and 2.3 min (10 steps) on 32 vCPUs (AMD EPYC).", "r²SCAN single point with band energies, 3 runs (42 atoms, 9 k-points): from 15 s (bands at 15 k-points) to 47 s (bands at 39 k-points) on 16 vCPUs (AMD EPYC), summing to 88 s.", "B3LYP single point with band energies (42 atoms, 9 k-points, bands at 3 k-points): 48 s on 32 vCPUs (AMD EPYC).", "Together these used 3.2 vCPU-hours."]}}